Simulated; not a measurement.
{"formula": "CsHgAsSe3", "space_group": "P2_1/c", "property": "spin–orbit splittings at the band edges", "method": {"name": "r²SCAN with spin–orbit coupling", "program": "dft", "known_error": "In our tests on 11 semiconductors with no atom heavier than tellurium, r²SCAN's split-off energies were typically 5% under the measured ones (in Carrier and Wei, arXiv:cond-mat/0403409), while its gaps are usually too narrow, and its spin splittings have had only one test against measurement (Sakano et al., arXiv:1205.3005)."}, "notes": ["The bands, and so the gap, were made self-consistent with spin–orbit coupling, with no atom moved.", "The crystal has an inversion, which with time reversal keeps every level twofold, so no band's spins are split.", "Coordinates of k are in the reciprocal axes of the conventional cell.", "The remaining notes are on the crystal's structure and ground state.", "The gap in r²SCAN+rVV10 is typically 20 to 30% too narrow, by our tests."], "values": {"r²SCAN_gap_without_the_coupling_eV": 1.78, "r²SCAN_gap_with_the_coupling_eV": 1.75, "valence_top_at": "Γ", "conduction_bottom_at": "near k = (0.47, 0.04, −0.49)", "valence_spin_splitting_meV": 0, "valence_spin_splitting_coefficient_α_eV_Å": 0, "conduction_spin_splitting_meV": 0, "conduction_spin_splitting_coefficient_α_eV_Å": 0}, "structure": {"cell": {"a": 6.973, "b": 14.833, "c": 9.607, "beta": 129.58}, "sites": [["Cs", "4e", 0.051, 0.1893, 0.2037], ["Hg", "4e", 0.3532, 0.0398, 0.7507], ["As", "4e", 0.2413, 0.5492, 0.8503], ["Se", "4e", 0.1842, 0.0778, 0.9188], ["Se", "4e", 0.2613, 0.6147, 0.0874], ["Se", "4e", 0.4348, 0.6636, 0.8035]], "relaxed_in": "r²SCAN+rVV10", "starting_structure": "a measured one from the Crystallography Open Database"}, "ground_state": {"method": "r²SCAN+rVV10", "program": "dft", "energy_above_hull_meV_per_atom": 0, "magnetic_order": "none"}, "notes_on_the_results": {"notes": ["Without the coupling, neither edge is a threefold level that lies clear of the other bands, so no split-off energy is given."]}, "run_times": {"this_property": ["r²SCAN single point (24 atoms, 12 k-points): 21 s on 4 vCPUs (AMD EPYC).", "r²SCAN single point (24 atoms, 60 k-points): 22 s on 16 vCPUs (AMD EPYC).", "r²SCAN single point with band energies, 3 runs (24 atoms, 12 k-points): from 11 s (bands at 10 k-points) to 25 s (bands at 46 k-points) on 16 vCPUs (AMD EPYC), summing to 52 s.", "r²SCAN+SOC single point with band energies (24 atoms, 12 k-points, with a search for the band edges over many further k-points): 39 s on 16 vCPUs (AMD EPYC).", "Together these used 32 vCPU-minutes."]}}